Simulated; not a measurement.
{"formula": "NaLiZn2F6", "space_group": "C2/c", "property": "refractive index and optical absorption", "method": {"name": "r²SCAN by independent particles, moved to HSE06's gap, without excitons, local fields, phonons or spin–orbit coupling", "program": "dft", "known_error": "In our tests on 54 crystals with direct gaps over 1.2 eV, it missed the refractive index measured below the gap by 3% on average, while Abbe numbers were about a quarter too high, and absorption near the edge was often only half the measured."}, "notes": ["The onsets rest on HSE06's gap, which is too narrow in such halides, and leave out excitons, which lower a real edge and so take back part of that error. In our tests on five, that gap lay from 1.5 eV under the measured edge of absorption to 0.3 above it.", "The remaining notes are on the crystal's structure and ground state.", "The gap of a halide in r²SCAN is typically 25 to 35% too narrow, by our tests."], "structure": {"cell": {"a": 9.405, "b": 10.798, "c": 5.834, "beta": 113.08}, "sites": [["Na", "4e", 0, 0.0979, 0.25], ["Li", "4e", 0, 0.8214, 0.25], ["Zn", "8f", 0.1485, 0.4081, 0.1709], ["F", "8f", 0.1007, 0.2443, 0.0635], ["F", "8f", 0.1104, 0.4383, 0.4762], ["F", "8f", 0.1316, 0.0715, 0.6778]], "relaxed_in": "r²SCAN", "starting_structure": "a calculated one from the Alexandria database"}, "values": {"refractive_index_at_long_wavelengths": 1.38, "electronic_permittivity": 1.89, "refractive_index_at_589_nm": 1.38, "refractive_index_at_589_nm_by_polarisation": {"at 5° from c": 1.38, "nearly perpendicular to the bc plane": 1.38, "along b": 1.39}, "birefringence_at_long_wavelengths": 0.011, "birefringence_at_589_nm": 0.012, "abbe_number": 84, "onset_of_direct_absorption_at_1_per_μm_eV": 7.08, "onset_above_band_gap_eV": 0.39, "onset_of_direct_absorption_at_10_per_μm_eV": 7.75, "direct_absorption_at_589_nm_per_μm": 0, "efficiency_of_an_ideal_solar_cell_0.5_μm_thick_by_direct_absorption_percent": 0.0}, "ground_state": {"method": "r²SCAN", "program": "dft", "energy_above_hull_meV_per_atom": 84, "magnetic_order": "none"}, "notes_on_the_results": {"notes": ["Every transition is moved up by 1.78 eV, which makes the least direct gap 6.91 eV, as in HSE06. The band gap in HSE06 is 6.69 eV, and without phonons nothing is absorbed between the two.", "The transition across r²SCAN's least direct gap, at Γ, is forbidden or nearly so: its Kane energy 2|p|²/m is under 0.01 eV. The first transition at that point whose mean Kane energy is 1 eV or more lies 0.34 eV higher.", "Some polarisation reaches 1 per μm at 7.02 eV, and at 7.26 eV all of them do, a spread of 0.24 eV. The first polarisation lies at 54° from c and the last at 15° from a, 73° apart."]}, "run_times": {"this_property": ["HSE06 single point with band energies (20 atoms, 24 k-points, bands at 4 k-points): 9 s on 16 vCPUs (AMD EPYC).", "r²SCAN single point with independent-particle optics (20 atoms, 60 k-points, 30-point k-mesh for the optics, 138 bands, k·p interpolation between the k-points): 1.7 min on 4 vCPUs (Intel Xeon).", "r²SCAN single point with independent-particle optics (20 atoms, 60 k-points, 1 k-point for the optics, 38 empty bands): 40 s on 4 vCPUs (Intel Xeon).", "Together these used 12 vCPU-minutes."]}}